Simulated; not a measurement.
{"formula": "Y4HfAs5", "space_group": "I4/m", "property": "electric field gradients and quadrupole couplings", "method": {"name": "r²SCAN", "program": "dft", "known_error": "In our tests on 74 crystals, 83 quadrupole couplings of various elements lay typically 10% from the measured ones, and within 25% four times in five, though small ones can be far off."}, "notes": ["The gradients are for atoms at rest. Vzz is the tensor's principal value of largest size. A coupling is the size of eQVzz/h, for the isotope's tabulated quadrupole moment Q (Stone, IAEA, INDC(NDS)-0833, 2021). A site's number counts its element's sites in the structure's order.", "Spin–orbit coupling is left out, which can move the gradients at and beside Hf. In our tests it moved some heavy elements' by next to nothing, and Bi's in Bi₂Se₃ by over half."], "caution": "Some of these results are doubtful; see the notes after them.", "values": {"sites": {"Y": {"Vzz_1e21_V_per_m2": 1.81, "asymmetry": 0.13}, "Hf": {"Vzz_1e21_V_per_m2": 12.9, "asymmetry": 0.0, "isotope": "177Hf", "quadrupole_coupling_size_MHz": 1049, "highest_NQR_line_MHz": 225}, "As1": {"Vzz_1e21_V_per_m2": 6.74, "asymmetry": 0.0, "Vzz_axis": "along c (towards a neighbouring Hf)", "isotope": "75As", "quadrupole_coupling_size_MHz": 50.7, "highest_NQR_line_MHz": 25.3}, "As2": {"Vzz_1e21_V_per_m2": 2.16, "asymmetry": 0.05, "Vzz_axis": "at right angles to c (along its bonds to Hf and Y)", "isotope": "75As", "quadrupole_coupling_size_MHz": 16.3, "highest_NQR_line_MHz": 8.13}}}, "structure": {"cell": {"a": 9.046, "c": 5.729}, "sites": [["Y", "8h", 0.1993, 0.4033, 0], ["Hf", "2a", 0, 0, 0], ["As", "2b", 0, 0, 0.5], ["As", "8h", 0.0969, 0.711, 0]], "relaxed_in": "r²SCAN", "starting_structure": "a calculated one from the Alexandria database"}, "ground_state": {"method": "r²SCAN", "program": "dft", "energy_above_hull_meV_per_atom": 14, "magnetic_order": "none"}, "notes_on_the_results": {"notes": ["By Löwdin's projections, As1's p orbital along the axis of Vzz holds 1.31 electrons, and the two across it 1.36 each on average; As2's p orbital along the axis of Vzz holds 1.34 electrons, and the two across it 1.35 each on average. These counts move charge from anions to cations, so they compare only between sites with like neighbours, and to about 0.03 electron. In our tests an imbalance of under 0.2 electron followed the gradient poorly.", "At Y and Hf, a coarser mesh of k-points may change the gradient by up to a quarter, or by 0.04 × 10²¹ V/m² where it is small."]}, "run_times": {"this_property": ["r²SCAN single point with electric field gradients, 2 runs (10 atoms): 16 s (864 k-points) and 27 s (2,048 k-points) on 16 vCPUs (AMD EPYC).", "r²SCAN single point (10 atoms, 384 k-points): 55 s on 4 vCPUs (AMD EPYC).", "Together these used 15 vCPU-minutes."]}}